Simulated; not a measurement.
{"formula": "Cs2KTlF6", "space_group": "C2/m", "property": "spin–orbit splittings at the band edges", "method": {"name": "r²SCAN with spin–orbit coupling", "program": "dft", "known_error": "In our tests on 11 semiconductors with no atom heavier than tellurium, r²SCAN's split-off energies were typically 5% under the measured ones (in Carrier and Wei, arXiv:cond-mat/0403409), while its gaps are usually too narrow, and its spin splittings have had only one test against measurement (Sakano et al., arXiv:1205.3005)."}, "notes": ["The bands, and so the gap, were made self-consistent with spin–orbit coupling, with no atom moved.", "The crystal has an inversion, which with time reversal keeps every level twofold, so no band's spins are split.", "Coordinates of k are in the reciprocal axes of the conventional cell.", "The remaining notes are on the crystal's structure and ground state.", "The gap of a halide in r²SCAN is typically 25 to 35% too narrow, by our tests."], "values": {"r²SCAN_gap_without_the_coupling_eV": 4.58, "r²SCAN_gap_with_the_coupling_eV": 4.56, "valence_top_at": "zone-boundary point k = (0, 0, 0.5)", "conduction_bottom_at": "Γ", "valence_spin_splitting_meV": 0, "valence_spin_splitting_coefficient_α_eV_Å": 0, "conduction_spin_splitting_meV": 0, "conduction_spin_splitting_coefficient_α_eV_Å": 0}, "structure": {"cell": {"a": 11.5, "b": 6.618, "c": 6.678, "beta": 125.38}, "sites": [["Cs", "4i", 0.2495, 0, 0.7488], ["K", "2a", 0, 0, 0], ["Tl", "2d", 0, 0.5, 0.5], ["F", "4i", 0.2701, 0, 0.2345], ["F", "8j", 0.0184, 0.2687, 0.2895]], "relaxed_in": "r²SCAN", "starting_structure": "a calculated one from the Alexandria database"}, "ground_state": {"method": "r²SCAN", "program": "dft", "energy_above_hull_meV_per_atom": 0, "magnetic_order": "none"}, "notes_on_the_results": {"notes": ["Without the coupling, neither edge is a threefold level that lies clear of the other bands, so no split-off energy is given."]}, "run_times": {"this_property": ["r²SCAN+SOC single point with band energies (10 atoms, 48 k-points, with a search for the band edges over many further k-points): 9 s on 16 vCPUs (Intel Xeon)."]}}